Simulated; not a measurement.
{"formula": "HfCuAs2", "space_group": "P4/nmm", "property": "plasma frequency and Fermi velocity", "method": {"name": "r²SCAN", "program": "The DFT code and BoltzTraP2 26.3.1", "known_error": "In our tests on 28 metals, its plasma frequencies missed the measured ones by 13% in the median and were mostly too high, most of all in the magnets Fe and FeSn, at 1.7 and 2.6 times the measured."}, "notes": ["BoltzTraP2 interpolated the bands from 945 irreducible k-points. The sums over the Fermi surface are at 300 K, without spin–orbit coupling. The plasma frequency is Drude's, unscreened. All electrons are taken to have one mean free path λ, which isn't calculated. Correlations that make electrons heavier are left out."], "structure": {"origin_choice": 2, "cell": {"a": 3.765, "c": 9.415}, "sites": [["Hf", "2c", 0.25, 0.25, 0.2811], ["Cu", "2a", 0.75, 0.25, 0], ["As", "2b", 0.75, 0.25, 0.5], ["As", "2c", 0.25, 0.25, 0.8222]], "relaxed_in": "r²SCAN", "starting_structure": "a calculated one from the Alexandria database"}, "values": {"plasma_frequency_eV": 4.71, "rms_fermi_velocity_1e5_m_per_s": 6.13, "resistivity_times_mean_free_path_1e-16_ohm_m2": 15.3, "lowest_plasma_frequency_eV": 2.55, "highest_plasma_frequency_eV": 5.47, "resistivity_times_mean_free_path_along_best_axis_1e-16_ohm_m2": 11.5, "resistivity_times_mean_free_path_along_worst_axis_1e-16_ohm_m2": 44.1}, "ground_state": {"method": "r²SCAN", "program": "dft", "energy_above_hull_meV_per_atom": 79, "magnetic_order": "none"}, "notes_on_the_results": {"notes": ["The plasma frequency is 5.47 eV in the ab plane and 2.55 along c, with a root mean square of 4.71. On their own k-mesh, these sums have 0.38 states per eV and atom at the Fermi level.", "The resistivity times λ is 11.5 × 10⁻¹⁶ Ω m² in the ab plane and 44.1 along c, with a harmonic mean of 15.3."]}, "run_times": {"this_property": ["r²SCAN single point with band energies, 2 runs (8 atoms, 384 k-points): 21 s (bands at 164 k-points) and 22 s (bands at 72 k-points) on 4 vCPUs.", "r²SCAN single point with band energies, 5 runs (8 atoms, 384 k-points): from 9 s (bands at 360 k-points) to 19 s (bands at 320 k-points) on 16 vCPUs, summing to 78 s.", "BoltzTraP2, band interpolation and Boltzmann transport, 4 runs (8 atoms, 4 bands): from 6 s (72 irreducible k-points) to 11 s (945 irreducible k-points) on 4 vCPUs (AMD EPYC), summing to 30 s.", "Together these used 26 vCPU-minutes."]}}